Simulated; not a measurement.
{"formula": "Li2UGeSe4", "space_group": "P2/m", "property": "electric field gradients and quadrupole couplings", "method": {"name": "r²SCAN", "program": "dft", "known_error": "In our tests on 74 crystals, none a known magnet or with a U, 83 quadrupole couplings lay typically 10% from the measured ones, but small ones can be far off, and in four salts with nearly degenerate d orbitals Fe's Mössbauer splittings were mostly 1.6 to 3 times too large."}, "notes": ["The gradients are for atoms at rest. Vzz is the tensor's principal value of largest size. A coupling is the size of eQVzz/h, for the isotope's tabulated quadrupole moment Q (Stone, IAEA, INDC(NDS)-0833, 2021). A site's number counts its element's sites in the structure's order.", "Spin–orbit coupling is left out, which can move the gradients at and beside U. In our tests it moved some heavy elements' by next to nothing, and Bi's in Bi₂Se₃ by over half.", "The gradients are those of the magnetic state, whose order, uneven filling of the orbitals or slight distortion can give a site a gradient or an asymmetry that the structure's symmetry forbids. Where it makes a site's atoms differ, the largest is given. An NQR line leaves out the hyperfine field of that order, which would split it.", "The remaining notes are on the crystal's structure and ground state.", "A partly filled 5f shell has several states in r²SCAN, and a calculation can end in one that is up to 0.1 eV per atom above the lowest, with another gap and another ranking of the magnetic orders.", "The ground state's moments on uranium are the spins alone, without the orbital moments that spin–orbit coupling brings. The real moments on uranium, and their order, may be quite different, or they may vanish.", "r²SCAN puts the filled 5f levels of uranium too high and the empty ones too low, so the real gap may be much wider than r²SCAN's.", "r²SCAN can choose the wrong magnetic order, or give one to a crystal that really has none."], "values": {"sites": {"Li1": {"Vzz_1e21_V_per_m2": 0.013, "asymmetry": 0.61, "Vzz_axis": "towards a neighbouring Se", "isotope": "7Li", "quadrupole_coupling_size_MHz": 0.012, "highest_NQR_line_MHz": 0.007}, "Li2": {"Vzz_1e21_V_per_m2": 0.013, "asymmetry": 0.79, "Vzz_axis": "at 54° to its shortest bond (to Se)", "isotope": "7Li", "quadrupole_coupling_size_MHz": 0.013, "highest_NQR_line_MHz": 0.007}, "U": {"Vzz_1e21_V_per_m2": null}, "Ge": {"Vzz_1e21_V_per_m2": 1.33, "asymmetry": 0.43, "isotope": "73Ge", "quadrupole_coupling_size_MHz": 6.29, "highest_NQR_line_MHz": 1.03}, "Se1": {"Vzz_1e21_V_per_m2": 9.5, "asymmetry": 0.18}, "Se2": {"Vzz_1e21_V_per_m2": -10.5, "asymmetry": 0.11}}}, "structure": {"cell": {"a": 6.768, "b": 4.087, "c": 7.05, "beta": 109.75}, "sites": [["Li", "1a", 0, 0, 0], ["Li", "1f", 0, 0.5, 0.5], ["U", "1e", 0.5, 0.5, 0], ["Ge", "1g", 0.5, 0, 0.5], ["Se", "2m", 0.2483, 0, 0.7469], ["Se", "2n", 0.2555, 0.5, 0.2478]], "relaxed_in": "r²SCAN", "starting_structure": "a calculated one from the Alexandria database"}, "ground_state": {"method": "r²SCAN", "program": "dft", "energy_above_hull_meV_per_atom": 41, "magnetic_order": "antiferromagnetic"}, "notes_on_the_results": {"notes": ["In 10²¹ V/m², Vzz comes out as +12.6 (asymmetry 0.68) at U. That isn't given as a value, since the f shell may be partly filled, and this calculation can't be relied on for which of its orbitals are filled."]}, "run_times": {"this_property": ["r²SCAN single point with electric field gradients (16 atoms, 120 k-points, spin-polarised): 76 s on 16 vCPUs (Intel Xeon)."]}}